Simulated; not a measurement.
{"molecule": "RhMe(CO)3", "what": "The cross section and rate for the ionisation of tricarbonyl(methyl)rhodium by electrons, with its polarisability, in the gas", "formula": "C4H3O3Rh", "ligands": {"Me": "methyl", "CO": "carbonyl"}, "about": "Each species is calculated as one molecule in vacuum, in its lowest form found. Molecules are chosen to fill series, and some have never been made.", "series": ["The ions of MMe(CO)3, in the gas", "The ions of Rh(CO)3X, in the gas", "The ions of RhMe(CO)ₙ, in the gas"], "method": {"structure": "The lowest form found of the neutral, a singlet, from starts that the learned potential OrbMol-v2 proposed. It was relaxed in ωB97X-D3(BJ), in PySCF.", "cross_section": "The binary-encounter-Bethe (BEB) model of Kim and Rudd (Phys. Rev. A 50, 3954), a formula with no fitted constant, on the binding and kinetic energies of Hartree–Fock orbitals from PySCF 2.15.1. Those are in def2-TZVP. The level with the largest share (73%) of the orbital that ωB97X-D3(BJ)'s ion lacks is moved to ωB97M-V's vertical ionisation energy, as is any that lies above that, and the others keep Hartree–Fock's energies, which are often too deep. The rates depend strongly on those levels, so they're rougher than the peak. It's the total over all the ions that a collision gives, but leaves out excitation followed by autoionisation. Orbitals of like energies are listed together. Atoms beyond Ne have that basis uncontracted, and SBKJC core potentials, after Huo and Kim (Chem. Phys. Lett. 319, 576). Ionisation from those cores is left out.", "on_G₀W₀'s_levels": "The same sum, on ωB97X-D3(BJ)'s orbitals in that basis, with their binding energies from PySCF's G₀W₀ (density-fitted, by analytic continuation), and with no level moved. Each estimates a band of the photoelectron spectrum, without spin–orbit coupling, though beyond about 20 eV a real band often breaks up into satellites. Levels that DFT puts deeper than 40 eV only keep DFT's energies, and are marked so. A level's make-up is Löwdin's, in the free atoms' orbitals.", "dipole_and_polarisability": "ωB97M-V without its VV10 term, in PySCF, with all electrons in x2c-TZVPPall and diffuse functions. The polarisability is the electronic part alone, from the dipole in small static fields."}, "checks_against_measurements": ["On 1 measured peak cross section of a transition metal's compound, BEB on Hartree–Fock's levels is off by 0.30 Å² (2.0%), but that is too few to judge. BEB on G₀W₀'s levels is off by 9.7%.", "The rates, and the cross sections away from the peak, aren't checked.", "On 23 measured first photoelectron bands of transition metals' compounds (mostly closed shells), G₀W₀ is off by a mean of 0.25 eV (2.6%) and at most 0.7 eV, which passes the limit of 5% that was set beforehand. Their deeper levels aren't checked.", "On 16 measured polarisabilities (of hydrides, halides, three metallocenes and OsO4), ωB97M-V is off by a mean of 0.31 Å³ (3.6%), which passes the limit of 6% that was set beforehand, as do its trends. It had no case like this one, so this counts as unchecked."], "vertical_ionisation_energy_eV": {"ωB97M-V": 8.34, "PBE0-D3(BJ)": 8.4, "r²SCAN-D4": 8.5, "B2GP-PLYP-D3(BJ)": 8.65, "CCSD(T)": 8.49}, "Hartree–Fock_orbitals_[binding_eV,kinetic_eV,electrons]": [[9.6, 48.4, 2, "moved to the ionisation energy"], [10.6, 52.8, 2], [10.9, 68.4, 2], [11.4, 69.1, 2], [11.9, 64.1, 2], [14.1, 33.8, 2], [14.3, 27.9, 2], [17.0, 49.5, 2], [18.0, 52.9, 12], [18.4, 50.2, 2], [19.5, 51.7, 2], [22.4, 70.9, 4], [22.7, 64.2, 2], [24.4, 33.6, 2], [41.8, 78.1, 6], [64.4, 64.7, 6], [101.9, 43.2, 2], [308.7, 436.1, 8], [562.7, 794.4, 6]], "BEB_cross_section_Å²": {"10 eV": 0.259, "12 eV": 0.791, "15 eV": 2.07, "20 eV": 4.63, "30 eV": 9.53, "50 eV": 14.1, "70 eV": 15.6, "100 eV": 15.8, "200 eV": 13.3, "500 eV": 8.24, "1000 eV": 5.11}, "its_peak": {"eV": 88, "Å²": 15.8}, "BEB_rate_coefficient_for_Maxwellian_electrons_m³_per_s": {"kT = 2 eV": {"value": 4.3e-16, "with_the_methods'_highest_and_lowest_ionisation_energies": [3.8e-16, 4.3e-16]}, "kT = 3 eV": {"value": 3e-15, "with_the_methods'_highest_and_lowest_ionisation_energies": [2.8e-15, 3e-15]}, "kT = 5 eV": {"value": 1.8e-14, "with_the_methods'_highest_and_lowest_ionisation_energies": [1.8e-14, 1.8e-14]}, "kT = 10 eV": {"value": 9.7e-14, "with_the_methods'_highest_and_lowest_ionisation_energies": [9.5e-14, 9.7e-14]}}, "on_G₀W₀'s_levels": {"G₀W₀_levels_[binding_eV,kinetic_eV,electrons,make-up]": [[8.3, 60.0, 2, "72% Rh 4d"], [9.1, 68.7, 2, "82% Rh 4d"], [9.6, 68.6, 2, "84% Rh 4d"], [9.8, 43.8, 2, "58% C 2p, 22% Rh 4d"], [10.2, 64.8, 2, "71% Rh 4d"], [13.2, 35.5, 2, "46% C 2p, 29% H 1s"], [13.5, 27.8, 2, "55% C 2p, 35% H 1s"], [15.0, 49.5, 2, "35% C 2p, 32% C 2s"], [16.1, 54.0, 6, "54% O 2p, 28% C 2p"], [16.6, 53.1, 8, "62% O 2p, 30% C 2p"], [17.0, 57.5, 2, "38% O 2p"], [19.4, 70.3, 4, "53% O 2p, 20% O 2s"], [19.7, 61.9, 2, "34% O 2p, 28% C 2s"], [21.5, 34.2, 2, "51% C 2s, 38% H 1s"], [35.4, 79.3, 6, "57% O 2s"], [56.6, 65.3, 4, "99% Rh 4p", "DFT's"], [57.4, 64.9, 2, "97% Rh 4p", "DFT's"], [90.2, 43.9, 2, "95% Rh 4s", "DFT's"], [282.4, 435.4, 8, "99% C 1s", "DFT's"], [525.8, 793.7, 6, "100% O 1s", "DFT's"]], "BEB_cross_section_Å²": {"10 eV": 0.373, "12 eV": 1.39, "15 eV": 3.03, "20 eV": 6.49, "30 eV": 12.2, "50 eV": 17.1, "70 eV": 18.6, "100 eV": 18.6, "200 eV": 15.4, "500 eV": 9.45, "1000 eV": 5.83}, "its_peak": {"eV": 84, "Å²": 18.7}, "BEB_rate_coefficient_for_Maxwellian_electrons_m³_per_s": {"kT = 2 eV": 6.7e-16, "kT = 3 eV": 4.5e-15, "kT = 5 eV": 2.6e-14, "kT = 10 eV": 1.3e-13}, "agreement": "Its first level, at 8.30 eV, is 1% below ωB97M-V's vertical ionisation energy without its spin–orbit shift. Its peak is 18% above that on Hartree–Fock's levels, and its rate at kT = 3 eV is 48% above theirs."}, "in_ωB97M-V": {"dipole_moment_D": 0.52, "mean_polarisability_Å³": 14.1}, "atoms_in_ωB97X-D3(BJ)_Å": "Rh 0.000 0.000 0.000; C 1.072 -1.036 -1.504; H 0.683 -0.765 -2.490; H 2.144 -0.839 -1.507; H 0.931 -2.112 -1.368; C -0.985 0.931 1.361; O -1.565 1.483 2.166; C 1.732 0.636 0.544; O 2.771 0.982 0.827; C -1.531 -0.838 -0.829; O -2.391 -1.355 -1.350", "run_times": ["ωB97X-D3(BJ) relaxations of a neutral species, with its vibrations, and its single points in four functionals and with spin–orbit coupling, and its ions at that structure, its Hartree–Fock orbitals and its dipole in small fields, in PySCF (11 atoms): 1,191 s on 8 vCPUs (AMD EPYC).", "ωB97X-D3(BJ) single points of a neutral and its cation, with the neutral's Hartree–Fock orbitals and G0W0 levels, in PySCF (11 atoms): 92 s on 8 vCPUs (Intel Xeon)."]}